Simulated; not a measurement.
{"formula": "SrZrAs2", "space_group": "P6_3/mmc", "property": "relaxed structure and formation energy", "method": {"name": "r²SCAN+rVV10", "program": "dft"}, "notes": ["A learned potential took the relaxation's first steps, and DFT finished it. No distortion of lower symmetry was looked for, except any that an order of spins or orbitals brings, so the crystal may be unstable against one.", "The hull is built from a list of measured and predicted phases of these elements, in the same method. Most of those were relaxed by a learned potential and then loosely by DFT, which in a few left the potential's cell as it was.", "In our tests the cohesive energies of 22 transition metals missed by 0.4 eV per atom on average, and a compound carries its elements' errors in proportion.", "The states at the Fermi level are averaged over about 0.1 eV."], "structure": {"cell": {"a": 4.014, "c": 14.133}, "sites": [["Sr", "2c", "1/3", "2/3", 0.25], ["Zr", "2a", 0, 0, 0], ["As", "4f", "1/3", "2/3", 0.6062]], "relaxed_in": "r²SCAN+rVV10", "before_relaxation": {"source": "a calculated one, made by putting other elements into a structure from the Materials Project or the Crystallography Open Database and relaxing it with the learned potential PET-OMat", "space_group": "P6_3/mmc", "cell": {"a": 4.053, "c": 14.157}, "sites": [["Sr", "2c", "1/3", "2/3", 0.25], ["Zr", "2a", 0, 0, 0], ["As", "4f", "1/3", "2/3", 0.6056]]}}, "values": {"formation_energy_eV_per_atom": -1.368, "energy_above_hull_meV_per_atom": 24, "cohesive_energy_eV_per_atom": 4.88, "band_gap_eV": 0.0, "states_at_fermi_level_per_eV_per_atom": 0.15, "unenhanced_sommerfeld_coefficient_mJ_per_K2_per_mol_of_atoms": 0.37, "density_g_per_cm3": 5.53, "volume_Å3_per_atom": 24.65, "magnetic_order": "none", "dimensions_of_bonding": 3, "is_polar": false, "nearest_neighbours_Å": {"Zr–As": 2.76, "Sr–As": 3.08}, "neighbours": {"Sr": "6 As at 3.08 Å [SrAs₆ trigonal prism]", "Zr": "6 As at 2.76 Å [ZrAs₆ octahedron, angles 87 to 93°]", "As": "3 Zr at 2.76 Å and 3 Sr at 3.08 Å"}, "lowest_mixture_of_other_formulas": [{"formula": "SrAs", "space_group": "P-62m", "share_of_atoms": 0.5, "formation_energy_eV_per_atom": -1.297, "structure_is_from": "the Materials Project"}, {"formula": "ZrAs", "space_group": "P6_3/mmc", "share_of_atoms": 0.5, "formation_energy_eV_per_atom": -1.352, "structure_is_from": "the Materials Project"}], "energy_above_that_mixture_meV_per_atom": -44}, "notes_on_the_results": {"notes": ["Through its 6 As, Sr shares edges with 6 Sr and 6 Zr, and corners with 6 Zr. Through its 6 As, Zr shares edges with 6 Sr and 6 Zr, and corners with 6 Sr.", "The formation energy is relative to fcc Sr (ferromagnetic in r²SCAN+rVV10, unlike the real metal; the moments lower that metal by about 8 meV per Sr atom), ω-Zr (lower in r²SCAN+rVV10 than its usual form) and grey As.", "The crystal lies 24 meV per atom above another structure of this formula, one from Alexandria in space group R-3m. That structure has a formation energy of −1.393 eV per atom and 24.8 Å³ per atom, and is listed with 4 atoms in its primitive cell. On its own mesh of k-points, that structure's gap is zero in r²SCAN+rVV10.", "No moments survive from a start with parallel spins.", "It has no gap, as the valence and conduction bands overlap, by at least 0.54 eV."], "on_the_method": {"known_error": "On compounds with a large volume per atom in our tests, it missed measured formation enthalpies by 0.06 eV per atom and volumes by 1.7% on average. Its competing phases and elements may have used any of our builds. Put on one zero, their energies agreed within 0.13 meV per atom in nine of ten, but about one magnetic run in fifty ended in another state."}}, "run_times": {"relaxation_and_ground_state": ["The learned potential PET-MAD, first guess at the structure, which DFT may not use (8 atoms): 8 s on 4 vCPUs (Intel Xeon).", "r²SCAN+rVV10 single point, 4 runs (8 atoms): from 8 s (72 k-points, spin-polarised) to 17 s (576 k-points) on 4 vCPUs (Intel Xeon), summing to 44 s.", "r²SCAN+rVV10 relaxation (8 atoms, 243 k-points, 5 steps): 10 s on 4 vCPUs (AMD EPYC 9R45).", "r²SCAN+rVV10 single point with band energies, 2 runs (8 atoms, 300 k-points): 6 s (bands at 26 k-points) and 39 s (bands at 108 k-points) on 4 vCPUs.", "r²SCAN+rVV10 single point with band energies (8 atoms, 300 k-points, bands at 346 k-points): 17 s on 16 vCPUs (AMD EPYC).", "Together these used 12 vCPU-minutes."]}}